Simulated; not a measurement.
{"film": "amorphous In–Ga–Zn oxide (In:Ga:Zn = 1:2:1)", "defect": "an oxygen vacancy", "method": "Plane-wave PAW DFT in VASP 6.6.1, with the potentials In_d, Ga_d_GW, Zn, O and H, at 450 eV, in a periodic amorphous cell of about 72 metal atoms, made self-consistent at the one k-point (¼, ¼, ¼). Each run begins with a rough one in PBEsol, which in a charged cell gives a BRMIX warning, as it starts from neutral atoms. Every run is a single point at a structure that r²SCAN relaxed in our DFT code, in a cell that a learned potential had quenched. A defect's structure is a minimum from a search about one site. It needn't be the lowest there, nor its charge the stable one. The cell has one defect for about 100 O, and a uniform background cancels any charge. Its O are matched to the perfect film's by the least movement, which also names any vacant site, and a distance from the defect is from the nearest of that site and its H. The O K edge is the absorption of X-rays by one O's 1s electron, in the dipole approximation, as the mean of three polarisations. The cell is made self-consistent, without spin, with a whole 1s electron or half of one taken from that O and from the cell, in the meta-GGA r²SCAN or LAK. With that density held, the empty levels are found at four special k-points. A line's energy is its level, plus the cost in total energy of the whole hole in the same functional, plus one constant for each method, which puts crystalline ZnO's highest peak at 537.6 eV, the median of seven published spectra, which span 1.1 eV. Lines are Gaussians, 1 eV wide at half height, and there are no vibrations or excitations of a second electron. Everything is for 528 to 548 eV. The edge is where the cross-section first reaches 0.25 Mb, the mean energy is weighted by it, and a peak is a maximum that stands out by 3% of the highest. An initial-state shift is the depth of r²SCAN's 1s level with no hole, less the mean in the perfect cell. For that, the levels of the half of the atoms that lie furthest from the defect are aligned with the perfect cell's. The O is the hydroxyl's, or at a vacancy the one within 4 Å whose level the vacancy changes most, up or down. It's compared with the O at the same site of the perfect film. A film's spectrum would be the mean over all its O. The initial-state shifts aren't corrected for the charged defect's periodic images or background. In, Ga and Zn count as bonded to O within 2.65, 2.35 and 2.5 Å, and to H within 2.45, 2.2 and 2.25, and H to O within 1.3.", "film's_making": "The film is modelled by 8 cubic, periodic and stoichiometric cells of 171 atoms, with no surface and no hydrogen of their own. A learned potential cooled each from a melt, at 10 K/ps from 1,900 to 700 K, at no pressure. r²SCAN relaxed the cells to zero pressure, though a cube keeps a shear stress of about 1 GPa, and aged them: it put a vacancy (neutral, and +2) or a proton at each O, or a hydride beside each metal atom, relaxed, undid that and relaxed again, and kept any form that was over 0.04 eV lower with no O–O or metal–metal bond. A wider search can still find lower ones. A sputtered or ALD film isn't made so, and its structure may differ.", "known_errors": "At three sites in r²SCAN with a whole hole, a 3×3×3 mesh in place of the four k-points changed the cross-section by 1% on average, and moved the edge and peaks by at most 0.1 eV, though a faint peak can come or go. No larger cell was tried, and no second code has repeated a spectrum.", "lab_check": "Six measured peaks of crystalline β-Ga₂O₃, In₂O₃ and Mg(OH)₂ were compared with our nearest ones. On the scale that we had fixed beforehand, from the highest peaks of ZnO and MgO, r²SCAN's with a whole hole were 1.0 eV off on average, or 30% of the peaks' spacing, which misses our bar of 15%. That matched different peaks of MgO, so after seeing the spectra we set the scale here on ZnO alone. On it the miss is 0.5 eV (15%) with a whole hole in either functional, which is no fresh test. Half a hole does as well on the oxides, but gives no separate first peak in the hydroxide. The heights weren't checked, and we found no measured spectrum of a film like these or of a defect.", "series": "O K edges: oxygen vacancies in amorphous In–Ga–Zn oxide (In:Ga:Zn = 1:2:1)", "cell": {"name": "cell 8, site 122", "atoms_with_no_defect": "In18 Ga36 Zn18 O99", "side_Å": 12.93, "film's_density_g/cm³": 5.66}, "charge": "+2", "metals_about_the_vacant_site_in_the_perfect_film": "InGa2", "atoms_within_4_Å_of_the_defect_or_described_below,_by_their_numbers_in_this_cell,_xyz_in_Å": "the vacant site: 0.00 0.00 0.00; O 150: -1.61 -0.55 -1.04; Ga 29: 1.60 1.29 -0.50; Ga 34: -0.88 -2.12 -0.49; O 95: 1.23 2.08 1.16; O 115: 1.85 -0.02 -1.96; O 149: -2.37 0.38 1.51; O 106: 0.64 -2.95 0.10; O 118: 0.95 2.64 -1.51; In 12: -3.15 0.71 -0.33; O 155: -0.15 0.81 3.16; O 111: -1.58 -2.60 1.27; O 160: -2.08 2.36 -1.17; In 16: -1.50 2.10 2.27; Ga 26: 1.56 1.36 2.86; Ga 22: -0.65 2.57 -2.40; Ga 32: -2.56 -1.30 2.23; O 158: 3.45 1.23 -0.40; O 125: -0.40 1.10 -3.52; O 102: -1.31 -2.74 -2.16; Ga 27: 1.05 -0.01 -3.63; Ga 28: -2.59 -1.19 -2.58", "about_this_form": ["This form is a minimum in r²SCAN, but not in HSE06. Relaxing it in HSE06 in our DFT code led to another structure, with a move of 0.5 Å. All values here, HSE06's included, are at r²SCAN's structure.", "The film doesn't go back once this defect is undone, so its changes include a lasting rearrangement."], "O": "atom 111", "is": "the most changed O within 4 Å", "neighbours_(and_how_many_O_each_metal_has)": "Ga at 1.89 Å (4 O), Ga at 1.94 Å (5 O), Ga at 1.95 Å (4 O)", "from_the_defect_Å": 3.29, "in_the_perfect_film": "Ga at 1.85 Å (4 O), Ga at 1.90 Å (5 O), Ga at 2.05 Å (5 O)", "moved_from_there_Å": 0.39, "initial-state_shift_in_r²SCAN_eV": 0.78, "of_which_the_change_from_the_perfect_film_eV": 0.82, "absorption_in_the_perfect_film": {"cross-section_in_Mb_at_every_0.5_eV_from_528_eV": {"r²SCAN, whole hole": "0.00 0.00 0.00 0.00 0.00 0.00 0.01 0.05 0.14 0.30 0.58 0.89 1.04 1.08 1.08 1.02 0.89 0.76 0.70 0.66 0.63 0.65 0.71 0.65 0.56 0.47 0.40 0.37 0.41 0.44 0.41 0.36 0.33 0.33 0.35 0.38 0.38 0.38 0.41 0.44 0.44", "r²SCAN, half a hole": "0.00 0.00 0.00 0.00 0.00 0.01 0.03 0.07 0.14 0.25 0.41 0.62 0.82 0.99 1.11 1.20 1.14 0.96 0.89 0.87 0.83 0.86 0.87 0.82 0.73 0.61 0.51 0.49 0.54 0.55 0.49 0.43 0.42 0.41 0.43 0.44 0.43 0.44 0.46 0.46 0.47", "LAK, whole hole": "0.00 0.00 0.00 0.00 0.00 0.00 0.02 0.06 0.17 0.35 0.64 0.90 0.98 1.03 1.08 1.04 0.88 0.70 0.62 0.62 0.62 0.67 0.71 0.61 0.51 0.44 0.38 0.36 0.37 0.41 0.40 0.36 0.33 0.33 0.35 0.37 0.38 0.38 0.41 0.43 0.42"}, "peaks_in_eV_(and_Mb)": {"r²SCAN, whole hole": "534.7 (1.08), 539.0 (0.71), 542.5 (0.44)", "r²SCAN, half a hole": "535.6 (1.20), 538.8 (0.88), 542.3 (0.56)", "LAK, whole hole": "535.1 (1.08), 538.9 (0.71), 542.7 (0.41)"}, "edge_eV": {"r²SCAN, whole hole": 532.37, "r²SCAN, half a hole": 532.51, "LAK, whole hole": 532.26}, "mean_energy_eV": {"r²SCAN, whole hole": 538.71, "r²SCAN, half a hole": 539.05, "LAK, whole hole": 538.65}}, "absorption_with_the_defect": {"cross-section_in_Mb_at_every_0.5_eV_from_528_eV": {"r²SCAN, whole hole": "0.00 0.00 0.00 0.00 0.00 0.00 0.00 0.01 0.06 0.19 0.46 0.91 1.33 1.33 1.19 1.14 0.92 0.75 0.70 0.66 0.65 0.61 0.56 0.48 0.42 0.41 0.43 0.39 0.34 0.36 0.41 0.41 0.39 0.40 0.41 0.42 0.48 0.47 0.45 0.48 0.48", "r²SCAN, half a hole": "0.00 0.00 0.00 0.00 0.00 0.00 0.01 0.03 0.09 0.18 0.35 0.64 0.97 1.13 1.22 1.29 1.21 1.13 0.99 0.92 0.90 0.81 0.72 0.62 0.56 0.56 0.54 0.45 0.41 0.45 0.47 0.47 0.48 0.48 0.47 0.52 0.52 0.49 0.53 0.56 0.55", "LAK, whole hole": "0.00 0.00 0.00 0.00 0.00 0.00 0.00 0.02 0.08 0.24 0.54 0.98 1.34 1.27 1.14 1.10 0.87 0.68 0.64 0.63 0.63 0.60 0.54 0.47 0.40 0.39 0.41 0.39 0.33 0.34 0.39 0.39 0.39 0.40 0.41 0.42 0.47 0.46 0.45 0.48 0.48"}, "peaks_in_eV_(and_Mb)": {"r²SCAN, whole hole": "534.2 (1.39)", "r²SCAN, half a hole": "535.4 (1.29), 545.7 (0.54)", "LAK, whole hole": "534.1 (1.36)"}, "edge_eV": {"r²SCAN, whole hole": 532.64, "r²SCAN, half a hole": 532.74, "LAK, whole hole": 532.53}, "mean_energy_eV": {"r²SCAN, whole hole": 538.8, "r²SCAN, half a hole": 539.13, "LAK, whole hole": 538.75}}, "change_from_the_perfect_film_eV": {"edge": {"r²SCAN, whole hole": 0.28, "r²SCAN, half a hole": 0.23, "LAK, whole hole": 0.27}, "mean energy": {"r²SCAN, whole hole": 0.09, "r²SCAN, half a hole": 0.08, "LAK, whole hole": 0.11}}, "run_times": ["r²SCAN ground state, with core levels and field gradients, in VASP, 2 runs (170 to 171 atoms): 720 to 829 s each on 16 vCPUs (AMD EPYC, Intel Xeon).", "r²SCAN single point with a core hole, and its absorption at that density, in VASP, 2 runs (170 to 171 atoms): 2,723 to 2,864 s each on 16 vCPUs (AMD EPYC).", "r²SCAN single point with half a core hole, and its absorption at that density, in VASP, 2 runs (170 to 171 atoms): 2,559 to 2,633 s each on 16 vCPUs (AMD EPYC).", "LAK single point with a core hole, and its absorption at that density, in VASP, 2 runs (170 to 171 atoms): 2,506 to 2,686 s each on 16 vCPUs (AMD EPYC).", "LAK ground state, with core levels and field gradients, in VASP, 2 runs (170 to 171 atoms): 785 to 942 s each on 16 vCPUs (AMD EPYC, Intel Xeon)."]}